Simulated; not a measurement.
{"formula": "RbInVBr6", "space_group": "P-31c", "property": "altermagnetism and spin splitting", "method": {"name": "r²SCAN+U+rVV10 (U = 1 eV on V)", "program": "dft", "known_error": "Its classing of a given order agreed with a second analysis for all 137 antiferromagnets in our tests, so it is as sure as the calculated order and structure."}, "notes": ["These values belong to the calculated collinear order, which may well not be the real one, and another order would have others.", "The remaining notes are on the crystal's structure and ground state.", "In our tests on five chlorides and bromides, the gap in r²SCAN with a U was up to 1.5 eV too narrow.", "r²SCAN+U+rVV10 can choose the wrong magnetic order, or give one to a crystal that really has none."], "structure": {"cell": {"a": 6.859, "c": 15.122}, "sites": [["Rb", "2b", 0, 0, 0], ["In", "2c", "1/3", "2/3", 0.25], ["V", "2d", "2/3", "1/3", 0.25], ["Br", "12i", 0.0055, 0.3676, 0.6491]], "relaxed_in": "r²SCAN+U+rVV10 (U = 1 eV on V)", "starting_structure": "a calculated one from the Alexandria database"}, "values": {"is_altermagnet": false, "largest_spin_moment_within_a_sphere_μB": 2.56}, "ground_state": {"method": "r²SCAN+U+rVV10", "program": "dft", "energy_above_hull_meV_per_atom": 25, "magnetic_order": "antiferromagnetic"}, "notes_on_the_results": {"notes": ["In the calculated order, spins are opposed in 2/3 of the V–V pairs at 6.86 Å and in 2/3 at 8.54 Å. The real crystal's pattern can be another.", "It isn't an altermagnet, since a translation takes one spin's atoms to the other's, which makes the two spins' bands the same at every k-point. None of the orders that were searched is one."]}}